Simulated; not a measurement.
{"film": "amorphous In–Zn oxide (In:Zn = 2:1)", "defect": "one added H", "method": "Plane-wave PAW DFT in VASP 6.6.1, with the potentials In_d, Ga_d_GW, Zn, O and H, at 450 eV, in a periodic amorphous cell of about 72 metal atoms, made self-consistent at the one k-point (¼, ¼, ¼). Each run begins with a rough one in PBEsol, which in a charged cell gives a BRMIX warning, as it starts from neutral atoms. Every run is a single point at a structure that r²SCAN relaxed in our DFT code, in a cell that a learned potential had quenched. A defect's structure is a minimum from a search about one site. It needn't be the lowest there, nor its charge the stable one. The cell has one defect for about 100 O, and a uniform background cancels any charge. Its O are matched to the perfect film's by the least movement, which also names any vacant site, and a distance from the defect is from the nearest of that site and its H. r²SCAN and LAK are meta-GGAs, and HSE06 is a screened hybrid. A shift is a core electron's binding energy, as XPS sees it, less its element's mean in the perfect cell. An initial-state shift has no hole, and is that of the depth of r²SCAN's 1s level, for the metals too. A shift with the hole comes from the cost in total energy of taking an electron from one atom's O 1s, In 3d, Ga 2p or Zn 2p shell and out of the cell, while the valence electrons relax, without spin, and the atoms and the other core electrons are held. That cost less the 1s level's depth is set against its mean over eight O, or two atoms of that metal, drawn at random from the perfect cell, and the difference is added to the initial-state shift. A defect's cell is aligned with the perfect one on the levels of the half of the atoms that lie furthest from the defect. The atoms described are any hydroxyl's O, the nearest metal to any H on metal and, where electrons are trapped, the nearby metal or pair of metals whose spheres gain most s electrons in r²SCAN. Beside an H, those must also match the metals that hold the electrons in our DFT code. If that leaves no O or no metal, the most changed one is added, which is that within 4 Å whose 1s level the defect moves most, up or down. In, Ga and Zn count as bonded to O within 2.65, 2.35 and 2.5 Å, and to H within 2.45, 2.2 and 2.25, and H to O within 1.3.", "film's_making": "The film is modelled by 8 cubic, periodic and stoichiometric cells of 168 atoms, with no surface and no hydrogen of their own. A learned potential cooled each from a melt, at 30 K/ps from 1,900 to 700 K, at no pressure. Most compositions were cooled more slowly, but those like this one then tend to crystallise. r²SCAN relaxed the cells to zero pressure, though a cube keeps a shear stress of about 1 GPa, and aged them: it put a vacancy (neutral, and +2) or a proton at each O, or a hydride beside each metal atom, relaxed, undid that and relaxed again, and kept any form that was over 0.04 eV lower with no O–O or metal–metal bond. A wider search can still find lower ones. A sputtered or ALD film isn't made so, and its structure may differ.", "known_errors": "An initial-state shift can have the wrong sign beside a defect: in our first 450 or so defects, r²SCAN's hole added 0.4 to 1.0 eV at a hydroxyl, and took 0.3 to 1.0 eV from a metal with trapped electrons, 0.2 ± 0.1 from a hydride's metal and 0.1 ± 0.2 from an O beside a vacancy. Beside a charged defect that was alone, with no free carriers, the shifts would be roughly 0.2 eV higher for each positive charge and lower for each negative one, which can be 100% of them, and that isn't added. The few drawn atoms leave the zero of the shifts with a hole unsure by about 0.04 eV, or 8% of a shift of 0.5 eV. In five defects' cells, a cutoff of 600 eV or four k-points moved r²SCAN's shifts by at most 0.01 eV, or 2% of their mean size. Between gases, such shifts were within about 5% of those of PySCF with all electrons, though each metal had only two or three gases. No larger cell was tried, and no second code has repeated a film.", "lab_check": "Against hydroxyls' measured O 1s shifts in eight crystalline hydroxides and oxyhydroxides, r²SCAN's were 14% (0.16 eV) off on average, mostly too small, which passes our bar of 25%. LAK's and HSE06's were 12% off. In amorphous InGaZnO₄, ZnGa₂O₄ and ZnAl₂O₄, seven separations of O 1s from a metal's line, less the same in that metal's own oxide, were 92% (0.23 eV) off in r²SCAN, which misses that bar, though the sources themselves scatter by 0.1 to 0.3 eV. The shifts of metal–metal bonds in GaSe and InSe had the right sign and were 33% too small, but are too few for a test. No shift at a vacancy or a hydride was checked.", "series": "XPS shifts: added H atoms in amorphous In–Zn oxide (In:Zn = 2:1)", "cell": {"name": "cell 1, site 102", "atoms_with_no_defect": "In48 Zn24 O96", "side_Å": 13.05, "film's_density_g/cm³": 6.48}, "charge": "+1", "hydrogen_is": "a hydroxyl", "atoms_within_4_Å_of_the_defect_or_described_below,_by_their_numbers_in_this_cell,_xyz_in_Å": "H 168: 0.00 0.00 0.00; O 156: -0.47 -0.59 0.67; O 110: 0.63 0.86 -1.10; Zn 58: -2.23 -0.48 -0.28; In 6: 2.52 0.19 -0.41; In 26: -1.38 0.53 2.30; O 149: -1.51 2.10 0.92; In 23: 0.25 2.74 -0.19; In 35: 0.78 -2.36 1.30; O 164: 2.02 2.02 0.86; In 19: -0.51 1.05 -2.81; O 88: -2.43 0.32 -1.98; O 102: 0.68 -3.07 -0.65; O 73: 2.79 -1.31 0.91; O 79: 1.00 -1.16 3.03; O 137: 2.44 -1.13 -2.23; O 105: -0.42 -1.14 -3.31; O 111: -3.24 -0.36 1.38; O 128: -2.64 -2.37 -0.77; O 104: -1.31 -3.24 1.61; In 22: 0.90 -2.71 -2.66; O 98: 0.07 1.54 3.59; O 92: -0.38 3.21 -2.28", "atoms": [{"line": "O 1s of atom 156", "is": "a hydroxyl's O", "neighbours_(and_how_many_O_each_metal_has)": "Zn at 2.00 Å (4 O), In at 2.18 Å (6 O), In at 2.26 Å (6 O); H at 1.011 Å", "from_the_defect_Å": 1.01, "in_the_perfect_film": "Zn at 1.94 Å (4 O), In at 2.15 Å (6 O), In at 2.19 Å (6 O), In at 2.42 Å (6 O)", "moved_from_there_Å": 0.42, "initial-state_shift_in_r²SCAN_eV": 0.6, "of_which_the_change_from_the_perfect_film_eV": 0.82, "shift_with_the_hole_eV": {"r²SCAN": 1.28, "LAK": 1.4, "HSE06": 1.27}}, {"line": "In 3d of atom 6", "is": "the most changed metal within 4 Å", "neighbours": "O at 2.01, 2.06, 2.12, 2.25 and 2.29 Å; nearest metal Zn at 3.02 Å", "from_the_defect_Å": 2.56, "in_the_perfect_film": "O at 2.05, 2.07, 2.21, 2.24, 2.29 and 2.42 Å; nearest metal Zn at 3.08 Å", "moved_from_there_Å": 0.44, "initial-state_shift_in_r²SCAN_eV": 0.01, "of_which_the_change_from_the_perfect_film_eV": 0.32, "shift_with_the_hole_eV": {"r²SCAN": -0.01, "LAK": -0.04, "HSE06": 0.02}}], "other_atoms_within_4_Å": {"columns": "the atom (and its neighbours), its distance from the defect in Å, its initial-state shift in r²SCAN, and the change in that from the perfect film, in eV", "rows": ["O 110 (In3) 1.54 0.09 0.42", "Zn 58 (4 O) 2.29 0.23 0.13", "In 26 (6 O) 2.74 -0.02 0.01", "O 149 (In3) 2.75 -0.06 0.15", "In 23 (6 O) 2.75 0.07 0.20", "In 35 (6 O) 2.80 -0.27 0.13", "O 164 (In3Zn) 2.99 0.11 0.15", "In 19 (6 O) 3.04 0.02 0.10", "O 88 (In2Zn2) 3.15 0.33 0.07", "O 102 (In3) 3.21 -0.46 0.14", "O 73 (In3) 3.22 -0.18 0.21", "O 79 (In3) 3.40 -0.44 -0.01", "O 137 (In3Zn) 3.49 0.64 0.21", "O 105 (In4) 3.53 0.22 0.10", "O 111 (In3Zn) 3.54 0.32 0.27", "O 128 (In3Zn) 3.63 0.14 0.07", "O 104 (In3Zn2) 3.85 -0.19 0.06", "In 22 (5 O) 3.90 0.00 0.13", "O 98 (In4) 3.90 0.14 0.01", "O 92 (In4) 3.95 0.34 0.23"]}, "initial-state_shifts_in_r²SCAN_of_the_cell's_95_O_other_than_a_hydroxyl's": {"mean_change_from_the_perfect_film_of_the_14_within_4_Å_eV": 0.15, "greatest_eV": {"here": 0.93, "at_the_same_sites_in_the_perfect_film": 0.78}, "number_over_+0.8_eV": {"here": 1, "at_the_same_sites_in_the_perfect_film": 0}}, "rough_addition_to_the_shifts_beside_the_defect_if_it_were_alone,_with_no_background_or_free_carriers,_as_a_point_charge_in_the_film's_calculated_static_permittivity_eV": 0.18, "mean_seconds_for_one_hole_on_16_vCPUs,_with_the_last_two_starting_from_r²SCAN's_orbitals": {"the start in PBEsol": 186, "r²SCAN": 324, "LAK": 557, "HSE06": 2186}, "run_times": ["r²SCAN ground state, with core levels and field gradients, in VASP, 2 runs (168 to 169 atoms): 566 to 677 s each on 16 vCPUs (AMD EPYC, Intel Xeon).", "single points with a core hole in r²SCAN, then LAK, then HSE06, in VASP, 2 runs (169 atoms): 1,921 to 4,589 s each on 16 vCPUs (AMD EPYC, Intel Xeon).", "LAK ground state, with core levels and field gradients, in VASP (169 atoms): 821 s on 16 vCPUs (AMD EPYC).", "HSE06 ground state, with core levels and field gradients, in VASP (169 atoms): 1,562 s on 16 vCPUs (Intel Xeon)."]}